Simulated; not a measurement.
{"formula": "Y3BiO3", "space_group": "C2/m", "property": "refractive index and optical absorption", "method": {"name": "r²SCAN by independent particles, moved to HSE06's gap, without excitons, local fields, phonons or spin–orbit coupling", "program": "dft", "known_error": "In our tests on 54 crystals with direct gaps over 1.2 eV, it missed the refractive index measured below the gap by 3% on average, while Abbe numbers were about a quarter too high, and absorption near the edge was often only half the measured."}, "notes": ["If p, d or f levels of Bi form a band edge, spin–orbit coupling mixes them, which can brighten a weak or forbidden transition, though not one that parity forbids, and can shrink the spread between polarisations.", "Coordinates of k are in the reciprocal axes of the conventional cell."], "caution": "Some of these results are doubtful; see the notes after them.", "values": {"refractive_index_at_long_wavelengths": 2.98, "electronic_permittivity": 8.9, "refractive_index_at_589_nm": 3.1, "refractive_index_at_589_nm_by_polarisation": {"along b": 2.83, "at 14° from a": 3.07, "at 42° from c": 3.5}, "birefringence_at_long_wavelengths": 0.716, "birefringence_at_589_nm": 0.666, "abbe_number": null, "onset_of_direct_absorption_at_1_per_μm_eV": 1.29, "onset_above_band_gap_eV": 0.58, "onset_of_direct_absorption_at_10_per_μm_eV": 1.54, "direct_absorption_at_589_nm_per_μm": 10, "efficiency_of_an_ideal_solar_cell_0.5_μm_thick_by_direct_absorption_percent": 14.0}, "structure": {"cell": {"a": 13.114, "b": 3.897, "c": 11.737, "beta": 118.43}, "sites": [["Y", "4i", 0.1221, 0, 0.4403], ["Y", "4i", 0.1291, 0, 0.9038], ["Y", "4i", 0.3459, 0, 0.795], ["Bi", "4i", 0.3815, 0, 0.3197], ["O", "4i", 0.0623, 0, 0.1911], ["O", "4i", 0.3108, 0, 0.5922], ["O", "4i", 0.3374, 0, 0.9857]], "relaxed_in": "r²SCAN", "starting_structure": "a guess, made by putting other elements into another crystal's structure, and relaxing or resizing it with learned potentials"}, "ground_state": {"method": "r²SCAN", "program": "dft", "energy_above_hull_meV_per_atom": 36, "magnetic_order": "none"}, "notes_on_the_results": {"notes": ["Every transition is moved up by 0.21 eV, which makes the least direct gap 1.23 eV, as in HSE06. The band gap in HSE06 is 0.71 eV, and without phonons nothing is absorbed between the two.", "The transition across r²SCAN's least direct gap, at the zone-boundary point k = (1, 0, 0), is forbidden or nearly so: its Kane energy 2|p|²/m is under 0.01 eV. The first transition at that point whose mean Kane energy is 1 eV or more lies 0.32 eV higher.", "Some polarisation reaches 1 per μm at 1.26 eV, and at 1.96 eV all of them do, a spread of 0.70 eV. The first polarisation lies along b and the last along a, 90° apart.", "Up to 8 eV, the mean ε₂, smoothed, has peaks of 5.5 at 1.7 eV, 8.9 at 3.2 eV, 9.0 at 3.9 eV and 5.0 at 7.5 eV.", "Light of 589 nm lies above the direct gap, so the index there is the real part of a complex one, which we haven't tested and which can change fast with the wavelength. The mean index rises by 0.2589 from 656 to 486 nm, for an Abbe number of 8.2, which doesn't count, since the crystal absorbs at or near those wavelengths.", "Sunlight (AM1.5G) offers 60.1 mA/cm² above the band gap of 0.71 eV, of which a film 500 nm thick on a mirror, with no reflection at its front, absorbs 36.2 by direct transitions. With only the radiative loss of a perfect absorber with that gap, a film's efficiency would be 14.0%. With so indirect a gap a real film also absorbs with a phonon's help, as silicon does, and could be far more efficient.", "Spin–orbit coupling, which is left out, narrows the least direct gap by 0.09 eV, and may move the onsets by as much.", "The onsets share the error of HSE06's gap. In our tests on 27 semiconductors to which it gave under 1 eV, HSE06 missed the measured gap by 0.2 eV on average.", "The remaining notes are on the crystal's structure and ground state.", "In r²SCAN, a gap as narrow as this crystal's is often half the real one, or less."]}, "run_times": {"this_property": ["HSE06 single point with band energies, 2 runs (14 atoms, 81 k-points): 37 s (bands at 1 k-point) and 46 s (bands at 6 k-points) on 16 vCPUs (AMD EPYC).", "r²SCAN single point with independent-particle optics, 2 runs (14 atoms, 135 k-points): 24 s (1 k-point for the optics, 50 empty bands) and 15 min (82 empty bands) on 4 vCPUs (AMD EPYC).", "Together these used 85 vCPU-minutes."]}}